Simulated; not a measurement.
{"formula": "Na3PaF8", "space_group": "I4/mmm", "property": "Seebeck coefficient against doping and temperature", "of": {"carriers": "electrons"}, "method": {"name": "Boltzmann equation at a constant relaxation time, on HSE06's bands with spin–orbit coupling, as our own script fitted them to its levels and r²SCAN's", "program": "The DFT code and BoltzTraP2 26.3.1", "known_error": "In our only tests with gaps over 1 eV in r²SCAN, on three oxides and TiCoSb, whose gaps reach 2.2 eV, it fell short of all 14 measured coefficients, typically by a third."}, "notes": ["BoltzTraP2 interpolated the bands from 46 k-points that symmetry leaves distinct, and misses further points near the edges by about 1 meV.", "Each mass is that of one parabolic band with as many electrons and the same conductivity or Seebeck coefficient.", "While one sign of carrier conducts, the coefficient depends on how the relaxation time changes with energy, and not on its length. The second set of values has scattering in proportion to the density of states, which in doped crystals missed measurements by more, nearly always falling short, and sometimes had the wrong sign.", "Doping only moves the Fermi level in the static crystal's bands, which is crude at 10²¹ per cm³. Phonon drag and polarons are left out, and whether the crystal can be so doped or so heated isn't calculated.", "The remaining notes are on the crystal's structure and ground state.", "Few compounds of Pa have been made, so a missing competing phase is likelier than usual.", "Where empty 5f levels set the gap, that in r²SCAN can be far narrower than a hybrid functional's, and we haven't tested it against measurement.", "With spin–orbit coupling a gap in r²SCAN is usually too narrow, so it needn't be nearer the real one than the gap without."], "caution": "Some of these results are doubtful; see the notes after them.", "values": {"net_doping_per_cm3": [1e+18, 1e+19, 1e+20, 1e+21], "seebeck_coefficient_microvolt_per_K": {"300 K": [-838, -640, -441, -240], "600 K": [-860, -662, -463, -262], "900 K": [-872, -673, -475, -274]}, "seebeck_coefficient_with_scattering_by_density_of_states_microvolt_per_K": {"300 K": [-827, -629, -430, -229], "600 K": [-857, -659, -460, -260], "900 K": [-872, -674, -476, -275]}, "seebeck_coefficient_by_axis_microvolt_per_K": {"a": {"300 K": [-837, -639, -440, -239], "600 K": [-860, -661, -463, -261], "900 K": [-871, -673, -474, -273]}, "c": {"300 K": [-870, -672, -473, -271], "600 K": [-883, -685, -486, -286], "900 K": [-894, -696, -497, -297]}}, "conductivity_over_relaxation_time_1e18_per_ohm_m_s": {"300 K": [0.0002, 0.002, 0.02, 0.19], "600 K": [8.9e-05, 0.00089, 0.0089, 0.084], "900 K": [5.5e-05, 0.00055, 0.0055, 0.052]}, "conductivity_over_relaxation_time_by_axis_1e18_per_ohm_m_s": {"a": {"300 K": [0.0003, 0.003, 0.03, 0.28], "600 K": [0.00013, 0.0013, 0.013, 0.12], "900 K": [8e-05, 0.0008, 0.0079, 0.076]}, "c": {"300 K": [1.4e-05, 0.00014, 0.0014, 0.013], "600 K": [7.3e-06, 7.3e-05, 0.00073, 0.007], "900 K": [5e-06, 5e-05, 0.0005, 0.0048]}}, "fermi_level_above_the_conduction_band_bottom_eV": {"300 K": [-0.23, -0.17, -0.11, -0.05], "600 K": [-0.49, -0.37, -0.25, -0.13], "900 K": [-0.76, -0.58, -0.4, -0.22]}, "conductivity_mass_in_electron_masses": {"300 K": [140, 140, 140, 150], "600 K": [320, 320, 320, 330], "900 K": [510, 510, 520, 540]}, "seebeck_mass_in_electron_masses": {"300 K": [14, 14, 14, 13], "600 K": [8.6, 8.6, 8.5, 8.1], "900 K": [6.2, 6.2, 6.2, 5.9]}, "highest_power_factor_over_relaxation_time_1e10_W_per_m_K2_s": {"300 K": 1.1, "600 K": 0.58, "900 K": 0.39}, "doping_at_that_power_factor_per_cm3": {"300 K": 1e+21, "600 K": 1e+21, "900 K": 1e+21}, "seebeck_coefficient_at_that_power_factor_microvolt_per_K": {"300 K": -240, "600 K": -262, "900 K": -274}, "gap_of_these_bands_eV": 6.47}, "structure": {"cell": {"a": 5.423, "c": 10.817}, "sites": [["Na", "2a", 0, 0, 0], ["Na", "4d", 0, 0.5, 0.25], ["Pa", "2b", 0, 0, 0.5], ["F", "16m", 0.2351, 0.2351, 0.3822]], "relaxed_in": "r²SCAN", "starting_structure": "a measured one from the Crystallography Open Database"}, "ground_state": {"method": "r²SCAN", "program": "dft", "energy_above_hull_meV_per_atom": 0, "magnetic_order": "none"}, "notes_on_the_results": {"notes": ["The electrons are so heavy that they may hop rather than move in bands, which the calculation assumes.", "The bands are r²SCAN's, corrected by a fit to HSE06's own levels at 42 k-points. Near the edges the fit misses a point that is left out of it by about 6 meV, on average.", "The bands have a gap of 6.47 eV, against a gap of 4.73 eV in r²SCAN with spin–orbit coupling. HSE06 places f bands only roughly, so these results would be unreliable if the narrow f bands of Pa lay near a band edge, which this calculation doesn't tell.", "Within 0.3 eV of their bottom, the conduction bands have minima at the zone-boundary point k = (0.5, 0, 0.5) (2 valleys), at the zone-boundary point k = (0, 0, 1) (one valley, 0.04 eV higher) and at the zone-boundary point k = (0, 0, 1) (one valley, 0.17 eV higher). Here k is in the reciprocal axes of the conventional cell. Valleys with a barrier of under 15 meV between them count as one.", "The electrons are so heavy that their band is probably the f band of Pa, so these values are unreliable.", "The values without an axis are for grains of all orientations side by side. It can conduct under 5% as well along c as it does at best, so the coefficient there is of little use.", "The highest power factor is sought among the dopings of 10¹⁷ to 10²¹ per cm³ that give the coefficient the carriers' own sign, and leave the Fermi level within 0.5 eV of the gap. At 300, 600 and 900 K it is still rising at one of those limits."]}, "run_times": {"this_property": ["r²SCAN+SOC single point with band energies, 2 runs (12 atoms, 75 k-points): 10 s (bands at 30 k-points) and 11 s (bands at 56 k-points) on 16 vCPUs (AMD EPYC).", "r²SCAN+SOC single point with band energies (12 atoms, 75 k-points, bands at 6 k-points): 15 s on 4 vCPUs (AMD EPYC).", "Gaussian-process model of a hybrid's correction to the bands, 3 runs: 1 to 2 s each on 4 vCPUs (AMD EPYC), summing to 5 s.", "HSE06+SOC single point with band energies, 2 runs (12 atoms, 3×3×3 k-mesh, light settings): 5.0 min (bands at 16 k-points) and 6.3 min (bands at 20 k-points) on 16 vCPUs (AMD EPYC).", "BoltzTraP2, band interpolation and Boltzmann transport (12 atoms, 19 bands, 46 irreducible k-points): 10 s on 4 vCPUs (AMD EPYC).", "BoltzTraP2, band interpolation and search for valleys (12 atoms, 19 bands, 46 irreducible k-points): 3 s on 4 vCPUs (AMD EPYC).", "Together these used 3.2 vCPU-hours."]}}